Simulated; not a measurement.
{"material": "amorphous Sn₆₈Zn₃₂ oxide", "nominal_atomic_percent": {"O": 62.69, "Sn": 25.37, "Zn": 11.94}, "how_its_cells_were_made": "The learned potential PET-MAD-S 1.6 cooled 6 melts of about 100 atoms (starting temperature 3300 to 3600 K) at 76 to 220 K/ps, with its pressure corrected to DFT's, to 45% of their starting temperature, and then to 300 K in a few ps. VASP, in r²SCAN+rVV10 without spin, then relaxed each glass's atoms and volume at 0 K. Springs kept the hot anions from pairing. So fast a quench leaves more disorder than a real glass has, and the composition may really crystallise or unmix.", "cell": "Number 5 of 6. One cell's values scatter about the glass's.", "atoms_in_the_cell": {"O": 62, "Sn": 25, "Zn": 12}, "structure": {"method": "A learned potential's quench, last relaxed in r²SCAN+rVV10 by our DFT code.", "cubic_cell_side_angstrom": 10.87, "positions_angstrom": {"O": [[4.43, 4.6, 2.99], [6.87, 5.99, 6.94], [3.64, 1.64, 3.35], [1.6, 4.54, 7.76], [9.73, 0.87, 1.67], [1.02, 5.04, 1.93], [2.63, 2.64, 9.68], [10.77, 2.76, 6.83], [5.82, 3.88, 10.26], [5.53, 9.87, 3.8], [10.21, 9.96, 10.3], [0.44, 6.99, 9.45], [3.78, 3.02, 1.01], [8.32, 9.02, 4.93], [8.74, 8.36, 8.42], [3.83, 0.06, 8.41], [8.97, 0.43, 7.35], [5.02, 8.64, 7.46], [2.42, 10.78, 10.75], [0.55, 10.65, 3.87], [4.25, 5.92, 8.27], [2.51, 1.84, 7.05], [2.8, 10.08, 5.75], [9.51, 6.02, 6.68], [10.03, 8.7, 2.17], [1.34, 9.99, 8.11], [9.31, 3.55, 2.11], [6.81, 6.78, 9.69], [4.47, 6.64, 5.16], [7.5, 8.46, 1.56], [1.04, 5.14, 5.07], [7.42, 10.86, 2.29], [6.2, 4.25, 5.1], [7.23, 6.58, 3.99], [5.1, 1.27, 5.45], [6.12, 1.36, 8.61], [5.08, 0.4, 1.01], [10.62, 8.64, 6.54], [2.76, 5.33, 10.45], [5.14, 3.56, 7.73], [1.58, 7.93, 1.13], [5.11, 9.05, 10.63], [2.87, 10.14, 2.53], [9.09, 3.78, 4.75], [6.27, 5.74, 1.6], [0.1, 1.63, 9.28], [9.84, 6.3, 4.06], [0.21, 4.36, 10.41], [0.76, 2.79, 4.15], [1.35, 8.03, 4.36], [8.32, 1.24, 4.49], [3.11, 7.98, 9.33], [2.02, 7.32, 6.98], [8.52, 4.7, 9.21], [7.79, 3.22, 7.02], [6.38, 2.71, 2.63], [9.32, 6.1, 0.77], [7.69, 10.58, 10.36], [1.45, 2.0, 1.42], [3.6, 3.81, 5.58], [4.61, 7.88, 2.22], [8.41, 2.35, 10.16]], "Sn": [[1.93, 0.86, 8.99], [5.48, 3.99, 1.33], [9.22, 0.64, 9.38], [10.64, 4.47, 3.51], [5.17, 7.65, 9.14], [1.64, 3.42, 5.99], [0.35, 6.42, 0.52], [4.54, 1.63, 7.35], [0.32, 6.9, 5.67], [8.23, 1.88, 2.56], [9.08, 2.12, 6.09], [3.22, 1.04, 1.35], [1.07, 9.05, 2.74], [1.88, 3.69, 0.48], [2.16, 6.22, 8.66], [5.74, 9.47, 1.77], [7.08, 3.19, 8.86], [4.96, 5.25, 6.45], [8.9, 9.94, 1.04], [3.08, 9.1, 7.48], [5.31, 6.45, 3.37], [8.02, 5.34, 5.35], [4.89, 3.01, 4.21], [8.32, 6.45, 8.31], [3.87, 10.75, 4.29]], "Zn": [[10.72, 8.77, 8.73], [7.32, 10.42, 4.3], [7.55, 6.76, 0.63], [2.98, 8.94, 0.16], [5.75, 0.05, 9.98], [0.1, 3.53, 8.64], [9.23, 4.08, 0.18], [8.75, 9.31, 6.71], [4.04, 4.02, 9.37], [0.37, 1.37, 2.88], [0.81, 9.86, 5.57], [8.69, 7.83, 3.44]]}}, "density": {"method": "The volume that VASP's r²SCAN+rVV10 gave after the learned potential's quench.", "known_error": "It was 4% from the measured density (root mean square) in 45 oxide glasses and dense films.", "g_per_cm3": 6.13}, "thermal_conductivity": {"method": "Calculated by the harmonic theory of Allen and Feldman, in r²SCAN+rVV10 without spin, by our plane-wave PAW DFT code. That relaxed the cell's atoms again at its volume, to 0.003 eV/Å, and found its force constants by perturbation theory, at 500 eV and Γ. They were interpolated to 4×4×4 wavevectors, with the long-ranged forces of the Born charges. A mode's diffusivity sums its couplings to the others by the heat flux, and we gave that sum's delta function a Gaussian's standard deviation of 1 meV, which is four spacings of the lower half of the modes. The modes have Bose–Einstein statistics, and the structure is frozen at every temperature. Anharmonicity, the long free paths of sound waves, any electrons' heat and a film's interfaces are left out.", "known_error": "It usually reads low, and it failed its check on films. For about 55 bulk oxide glasses at room temperature, it gave a median 0.8 of the measured value, and 0.65 to 1.1 for eight in ten. About a quarter of those were measured as diffusivities, which we multiplied by our own heat capacities. For 19 oxide and nitride films the median was 0.8 too, but that range was 0.5 to 1.6, and it predicted the changes between one laboratory's films no better than assuming none. In–Zn and In–Ga–Zn oxides read 0.45 to 0.75, and no oxide of Hf or Zr could be checked. Other temperatures are nearly unchecked, and the cold values can be much lower still, as Si₃N₄'s was at 100 K.", "at_300_k_w_per_m_k": 0.759, "along_x_y_and_z_at_300_k_w_per_m_k": [0.719, 0.773, 0.785], "by_temperature_w_per_m_k": {"100 K": 0.425, "150 K": 0.558, "200 K": 0.65, "250 K": 0.714, "300 K": 0.759, "400 K": 0.814, "500 K": 0.844, "600 K": 0.862}}, "dielectric_response": {"method": "Perturbation theory in r²SCAN+rVV10 by our DFT code, on a shifted 2×2×2 mesh, with the ions' part from the harmonic modes at Γ. One soft mode can dominate that part in a cell.", "known_error": "These weren't themselves checked against measurements. In 356 oxide cells both constants were a median 2% above those of a method in VASP, whose static constant erred by about 25% against measured oxides. That one was 1.6 to 1.8 times too high for five of nine films with much La or Zr, and only 0.4 to 0.6 of the four highest measured constants, those of Nb₂O₅, SrTa₂O₆, LaLuO₃ and a bismuth borate.", "electronic_dielectric_constant": 4.22, "static_dielectric_constant": 13.2, "mean_born_charges_e": {"O": -2.03, "Sn": 3.98, "Zn": 2.21}}, "notes_on_the_results": {"remarks": ["1 of the 6 melts showed Bragg peaks at first, and ended amorphous only when cooled again, faster."]}, "run_times": ["r²SCAN+rVV10 relaxation, perturbation theory with a field and Allen–Feldman sums in our DFT code (99 atoms): 628 s on 16 vCPUs (AMD EPYC)."]}